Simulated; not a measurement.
{"formula": "GdMgPd", "space_group": "P-62m", "property": "Mössbauer parameters", "of": {"nucleus": "155Gd"}, "method": {"name": "r²SCAN", "program": "dft", "known_error": "In our tests its isomer shifts missed 17 measured ones by 0.02 mm/s on average, of a range of 0.7."}, "notes": ["The parameters are for atoms at rest. Velocities are for the γ ray of 86.5 keV. The coupling is eQVzz, for the ground level's tabulated quadrupole moment Q of +1270 mb (Stone, IAEA, INDC(NDS)-0833, 2021).", "The isomer shift is against a source in SmPd₃, from the density at the nucleus by a straight line that is fitted to the measured shifts of 17 sites. Thirteen of those sites are in closely related silicides, and none is in an oxide. In our tests on three metals, Vzz was 0.4 to 1.6 times the measured one.", "Spin–orbit coupling is left out, which can move the gradients at and beside Gd. In our tests it moved some heavy elements' by next to nothing, and Bi's in Bi₂Se₃ by over half.", "The gradients are those of the magnetic state, whose order, uneven filling of the orbitals or slight distortion can give a site a gradient or an asymmetry that the structure's symmetry forbids.", "The remaining notes are on the crystal's structure and ground state.", "r²SCAN can choose the wrong magnetic order in a metal."], "caution": "The crystal's structure or ground state is in some doubt; see the notes after the results.", "values": {"sites": {"Gd": {"isomer_shift_mm_per_s": 0.2, "quadrupole_coupling_mm_per_s": 1.55, "Vzz_1e21_V_per_m2": 3.52, "asymmetry": 0.08, "Vzz_axis": "at right angles to c (towards a neighbouring Pd)"}}}, "structure": {"cell": {"a": 7.497, "c": 4.071}, "sites": [["Gd", "3f", 0.4144, 0, 0], ["Mg", "3g", 0.7587, 0, 0.5], ["Pd", "1a", 0, 0, 0], ["Pd", "2d", "1/3", "2/3", 0.5]], "relaxed_in": "r²SCAN", "starting_structure": "a measured one from the Crystallography Open Database"}, "ground_state": {"method": "r²SCAN", "program": "dft", "energy_above_hull_meV_per_atom": 0, "magnetic_order": "ferromagnetic", "kind_of_order_is_decided_in_this_method": false}, "notes_on_the_results": {"notes": ["No hyperfine field is given, since in our tests at Eu and Gd its contact part was 3 to 8 times the whole measured field.", "The remaining notes are on the crystal's structure and ground state.", "The magnetic order is undecided, since the lowest states are too close to rank with confidence."]}, "run_times": {"this_property": ["r²SCAN single point with electric field gradients, 2 runs (9 atoms, spin-polarised): 75 s (1,296 k-points) and 2.2 min (2,420 k-points) on 16 vCPUs (AMD EPYC)."]}}